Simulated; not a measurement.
{"formula": "Ba3UHf2O9", "space_group": "P-3m1", "property": "magnetic ordering temperature, exchange couplings and magnons", "method": {"name": "r²SCAN+U (U = 1 eV on uranium) fit to collinear orders' energies, with a classical Monte Carlo", "program": "The DFT code and UppASD 6.0.2", "known_error": "Our tests had too few crystals with such spins to give its error."}, "notes": ["These values belong to the calculated collinear order, which may well not be the real one, and another order would have others.", "The couplings are from the energies of collinear orders, with the relaxed crystal held. 6 runs were made, in cells of up to 30 atoms. The k-meshes have 18 to 36 points.", "The Curie–Weiss temperature is much rougher than an ordering temperature, and can have the wrong sign where couplings compete.", "With the same couplings, quantum spins S would have mean-field and Curie–Weiss temperatures (S + 1)/S times as large as these classical ones.", "With a U the couplings and magnons may still be too strong. Classical spins order too low, which can hide that in the temperature.", "The remaining notes are on the crystal's structure and ground state.", "The ground state's moments on uranium are the spins alone, without the orbital moments that spin–orbit coupling brings. The real moments on uranium, and their order, may be quite different, or they may vanish.", "In our tests on UO₂, CeO₂ and CeF₃, the gap in r²SCAN+U was about 1 to 3 eV too narrow (against the measured gaps in Chen and Kaltsoyannis, J. Phys. Chem. C 126, 11426, 2022; Lukens et al., Chemical Science, 2023; and Itoh et al., Journal of Luminescence, 2009).", "With spin–orbit coupling a gap in r²SCAN+U is usually too narrow, so it needn't be nearer the real one than the gap without.", "r²SCAN+U can choose the wrong magnetic order, or give one to a crystal that really has none."], "caution": "The crystal's structure or ground state is in some doubt; see the notes after the results.", "values": {"curie_temperature_K": null}, "structure": {"cell": {"a": 6.023, "c": 7.446}, "sites": [["Ba", "1a", 0, 0, 0], ["Ba", "2d", "1/3", "2/3", 0.325], ["U", "1b", 0, 0, 0.5], ["Hf", "2d", "1/3", "2/3", 0.8409], ["O", "3e", 0.5, 0, 0], ["O", "6i", 0.172, 0.828, 0.6786]], "relaxed_in": "r²SCAN+U (U = 1 eV on uranium)", "starting_structure": "a calculated one from the Alexandria database"}, "ground_state": {"method": "r²SCAN+U", "program": "dft", "energy_above_hull_meV_per_atom": 20, "magnetic_order": "ferromagnetic", "kind_of_order_is_decided_in_this_method": false}, "notes_on_the_results": {"notes": ["Because of the f moments of U, none of the figures below is given as a value.", "They are fitted to E = −Σ J e·e over pairs of unit vectors, so a positive J favours parallel spins. There are 2 couplings, out to 7.4 Å, which take in those of longer bonds. The fit misses the energies by 0.02 meV per spin, where those energies span 0.56 meV per spin. So large a misfit could hide weak couplings that matter, so the results are rough. The spins are U 2.0 μB, by the orders' net moments. Spin–orbit coupling is left out, and the functional describes the f moments of U badly, so what follows may be far from the truth. One of the orders lies 0.12 meV per spin below the calculated order.", "The chief couplings in meV, each with the first atom's number of such neighbours: U–U +0.11 (6 at 6.02 Å), −0.06 (2 at 7.45 Å).", "All of one atom's couplings add up to: U +0.54 meV.", "Cooled in UppASD, the model ends in another collinear order, 0.12 meV per spin below this order. That gain is 31.2% of the cooled state's energy. In that state the U–U pairs at 7.45 Å that are parallel in this order have a mean cosine of −1.00.", "In a classical Monte Carlo (UppASD) the cooled state orders at 2.2 K, against 3.0 K in mean field. That state isn't the collinear order that was calculated. The Curie–Weiss temperature is +2.1 K for these classical spins.", "The remaining notes are on the crystal's structure and ground state.", "The magnetic order is undecided, since the lowest states are too close to rank with confidence.", "The gap depends on the order: in r²SCAN+U and on the same k-points, another state, with opposed spins and no net moment, has a gap that is 0.07 eV wider."]}, "run_times": {"this_property": ["r²SCAN+U single point, 4 runs (30 atoms, spin-polarised): from 23 s to 41 s (both of those: 18 k-points) on 16 vCPUs (Intel Xeon), summing to 2.0 min.", "r²SCAN+U single point, 2 runs (30 atoms, 36 k-points, spin-polarised): 67 s to 1.7 min each on 4 vCPUs (Intel Xeon).", "UppASD, classical Heisenberg Monte Carlo temperature scan with the model's ground state (1 spin and 4 couplings per cell, supercells of some thousands of spins): 21 s on 16 vCPUs (Intel Xeon).", "Together these used 49 vCPU-minutes."]}}